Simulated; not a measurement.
{"material": "amorphous SiO₂/largely crystalline HfO₂ with an oxide layer of 50% Ge and 50% Ra", "family": "dipole layers between amorphous silica and largely crystalline hafnia", "design": {"dopant": "Ra", "codopant": "Ge", "share": 50}, "added_cations_1e14_per_cm2": {"Ge": 3.63, "Ra": 3.63}, "method": "Learned potentials made this structure. NEP89 quenched the two films, and PET-MAD relaxed them, and then, with every mass set to 25 u, melted the middle of the stack at 5000 K, held it at 3200 K for 4.5 ps, cooled it to 1400 K in 9 ps and then to 100 K, and relaxed it. r²SCAN at 500 eV (PAW, Γ point, dipole correction) then relaxed it for up to 12 steps, towards 0.12 eV/Å. Atoms tagged 0 stayed where the potentials put them, and those tagged 2 moved as one body. The undoped stacks' and crystalline oxides' values were calculated beforehand in the DFT code, with the same PAW files. A threshold shift is the vacuum step of a blank, which is the same stack with a layer of HfO₂, less this stack's.", "check_against_measurements": "This method missed its check: for six elements, differences between mean shifts were 0.32 V off, where 0.25 was allowed and predicting no change gives 0.44. That supports a large change's direction, and not its size. The other quantities are unchecked. No measured shift was compared for Ge. No measured shift was compared for Ra.", "limits": "There is no silicon channel, gate metal or fixed charge, and the layer was put at the interface by hand. The potentials have no explicit long-range electrostatics. PET-MAD's energies favour large dipoles more than r²SCAN's do, so it probably exaggerates differences between layers. The slab's free faces can set its gap. The melt's height is fixed by an assumed volume for each oxide, which the added thickness mostly repeats.", "note": "This is one small glass. Its step scatters from glass to glass by 0.6 to 1.2 V, depending on the layer, so only the mean of many is a prediction. A state's shares are as the DFT code divides it among the atoms, and another division would give other shares.", "zero_of_the_shifts": "The blank only adds HfO₂ to HfO₂, which should shift nothing, yet its vacuum step lies 0.26 ± 0.05 V from that of the stack with no layer, for an unknown cause. So the zero of these shifts is unsure by about that much, and those from the blank were mostly more negative than the measured ones.", "threshold_shift_of_all_cells_V": {"mean": -0.895, "standard_error": 0.082, "cells": 118, "mean_from_the_stack_with_no_layer": -0.644}, "r2SCAN": {"vacuum_step_hafnia_less_silica_eV": -0.004, "slab_gap_eV": 2.255, "highest_filled_state_shares": {"Si": 0.0, "O": 0.96, "Hf": 0.04, "Ra": 0.0, "Ge": 0.0}, "lowest_empty_state_shares": {"Si": 0.05, "O": 0.59, "Hf": 0.0, "Ra": 0.01, "Ge": 0.34}, "threshold_shift_V": -1.862, "largest_force_left_eV_per_angstrom": 2.867, "dopants": {"Ge": {"effective_coordination_number": 3.74, "oxygen_bond_angstrom": 1.758, "share_of_its_oxygens_on_Si": 0.36, "share_of_its_oxygens_on_Hf": 0.36}, "Ra": {"effective_coordination_number": 6.04, "oxygen_bond_angstrom": 2.794, "share_of_its_oxygens_on_Si": 0.38, "share_of_its_oxygens_on_Hf": 0.52}}, "Si_O_Si_bridges": 44, "oxygens_on_one_Si": 8, "O_O_bonds": 0}, "structure_from_the_learned_potentials": {"cell_angstrom": [10.5, 10.5, 30.0], "elements": "Si O O O O Si O Si O O O O O O O O Si O O O O Si Si O Si Si Si Si O O O O O O O O O Si O O O Si Si O O O Si O Si Si Si Si O O Si O O O O O O O Si Si O O Si Si O Si O O O O O O O Hf O O O O O O Hf Hf Hf Hf Hf Hf Hf O O Hf Hf Hf Hf Hf Hf Hf Hf Hf Hf O O O O O Hf O O O Hf O O Hf O O O O O O O O O O O O O Hf O O Hf O O O O O Hf O O O O O O Ra O O O O O Ge Ra Ra Ge O Ra O O Ge O O O Ge", "tags": "00000110011001011111111110001000100000011011111001110100100101001111111022111212111212111222212111111221221221112122111222122212221122221112211211111111111111111111", "positions_angstrom": [[9.438, 1.567, 7.52], [3.667, 6.087, 7.679], [10.252, 8.343, 5.899], [7.912, 2.169, 7.673], [0.241, 3.894, 8.801], [1.013, 7.919, 11.972], [6.806, 9.058, 14.235], [0.986, 3.529, 7.428], [6.335, 0.138, 7.434], [7.087, 5.64, 11.69], [3.936, 1.127, 11.119], [3.45, 8.221, 9.203], [4.907, 9.695, 5.542], [1.493, 2.467, 10.571], [9.073, 8.654, 8.399], [2.608, 4.144, 12.231], [2.07, 5.364, 13.182], [5.732, 2.946, 11.624], [1.452, 5.202, 10.282], [3.186, 0.638, 15.95], [5.549, 7.293, 16.439], [6.409, 6.915, 10.961], [6.268, 2.772, 13.136], [1.008, 6.425, 12.56], [10.336, 5.028, 9.857], [6.342, 1.71, 7.79], [2.511, 9.424, 8.613], [1.383, 8.343, 6.103], [0.352, 8.956, 13.029], [2.467, 2.821, 7.55], [5.47, 8.047, 7.483], [5.261, 2.635, 6.973], [7.753, 3.453, 13.026], [9.355, 0.16, 6.739], [1.267, 4.969, 6.754], [10.402, 2.577, 6.664], [9.43, 6.233, 9.139], [3.481, 10.419, 5.954], [10.253, 1.352, 8.914], [1.787, 10.368, 9.674], [5.509, 6.581, 9.628], [2.72, 5.62, 6.433], [7.493, 0.038, 14.064], [9.414, 4.482, 11.08], [5.834, 1.883, 9.303], [5.299, 7.576, 11.995], [2.353, 3.853, 10.644], [7.583, 8.795, 6.154], [6.082, 9.27, 6.619], [4.789, 2.286, 10.481], [3.917, 7.71, 12.854], [9.173, 7.73, 9.723], [2.229, 6.995, 5.669], [0.04, 0.538, 11.399], [9.071, 9.065, 6.81], [2.196, 9.582, 5.384], [9.61, 0.918, 17.894], [1.453, 8.596, 7.709], [3.56, 4.339, 5.766], [7.733, 7.824, 10.514], [3.37, 10.364, 7.595], [0.023, 8.019, 10.655], [4.518, 7.212, 8.492], [3.714, 2.834, 6.453], [6.45, 1.159, 13.525], [3.428, 6.262, 13.486], [10.279, 0.026, 12.898], [8.348, 4.794, 12.314], [0.577, 0.788, 14.037], [0.8, 1.082, 10.104], [3.788, 3.559, 9.963], [3.457, 1.497, 5.523], [0.288, 9.877, 22.589], [3.792, 2.103, 22.798], [1.367, 4.59, 14.382], [2.055, 7.375, 17.139], [4.136, 0.802, 18.623], [7.291, 0.631, 24.178], [7.258, 3.556, 18.997], [7.287, 9.877, 22.591], [3.972, 3.562, 18.927], [0.422, 8.774, 19.042], [2.02, 3.575, 20.977], [5.539, 7.038, 24.609], [7.325, 4.975, 20.488], [3.79, 0.629, 24.177], [8.873, 2.294, 19.283], [7.196, 10.162, 20.532], [2.169, 7.534, 19.222], [2.039, 8.468, 23.074], [9.04, 3.221, 23.094], [9.038, 4.595, 24.563], [2.041, 1.781, 24.613], [8.026, 10.271, 17.331], [5.54, 8.468, 23.074], [0.317, 10.081, 20.527], [3.708, 10.202, 20.419], [5.526, 2.334, 19.264], [9.016, 7.559, 19.105], [3.738, 4.818, 20.458], [5.531, 7.456, 19.248], [7.289, 5.887, 24.188], [3.789, 5.888, 24.188], [5.586, 8.728, 20.92], [9.039, 7.036, 24.609], [5.538, 9.842, 24.541], [9.097, 0.755, 20.613], [2.037, 4.595, 24.562], [5.54, 3.22, 23.094], [5.564, 6.037, 20.719], [3.808, 8.767, 19.017], [5.468, 0.811, 20.744], [0.289, 5.887, 24.187], [2.637, 8.295, 11.983], [3.787, 4.628, 22.609], [0.29, 0.631, 24.177], [10.419, 3.499, 18.917], [5.552, 3.519, 20.979], [2.047, 4.562, 17.057], [0.288, 4.629, 22.607], [5.539, 4.596, 24.562], [7.29, 4.629, 22.608], [1.916, 0.689, 20.156], [0.29, 2.106, 22.798], [9.042, 9.84, 24.542], [2.038, 7.037, 24.607], [5.486, 2.278, 17.063], [3.79, 7.351, 22.792], [0.288, 7.35, 22.79], [9.04, 8.466, 23.074], [9.125, 6.008, 20.584], [8.986, 3.481, 21.01], [2.041, 3.22, 23.094], [9.04, 1.78, 24.616], [7.289, 7.35, 22.791], [7.291, 2.105, 22.799], [1.984, 6.035, 20.559], [5.77, 9.992, 16.534], [0.319, 4.766, 20.446], [5.542, 1.78, 24.616], [2.04, 9.842, 24.542], [8.957, 8.705, 20.853], [7.186, 0.989, 18.859], [3.785, 9.876, 22.589], [5.192, 3.339, 14.169], [4.638, 4.802, 16.261], [7.176, 8.951, 18.906], [8.68, 10.371, 12.991], [4.156, 8.662, 14.183], [10.351, 6.282, 15.808], [8.16, 0.423, 15.479], [1.032, 5.924, 17.036], [0.712, 9.146, 15.82], [3.072, 1.555, 13.44], [5.534, 8.606, 15.358], [2.089, 8.765, 20.986], [1.736, 2.178, 17.787], [9.026, 8.585, 17.251], [0.233, 6.21, 18.647], [4.612, 0.788, 16.891], [3.893, 6.263, 18.899], [7.29, 6.398, 18.879], [9.16, 5.54, 13.485], [9.972, 4.665, 14.902]]}, "structure_after_r2SCAN": {"cell_angstrom": [10.5, 10.5, 30.0], "elements": "Si O O O O Si O Si O O O O O O O O Si O O O O Si Si O Si Si Si Si O O O O O O O O O Si O O O Si Si O O O Si O Si Si Si Si O O Si O O O O O O O Si Si O O Si Si O Si O O O O O O O Hf O O O O O O Hf Hf Hf Hf Hf Hf Hf O O Hf Hf Hf Hf Hf Hf Hf Hf Hf Hf O O O O O Hf O O O Hf O O Hf O O O O O O O O O O O O O Hf O O Hf O O O O O Hf O O O O O O Ra O O O O O Ge Ra Ra Ge O Ra O O Ge O O O Ge", "tags": "00000110011001011111111110001000100000011011111001110100100101001111111022111212111212111222212111111221221221112122111222122212221122221112211211111111111111111111", "positions_angstrom": [[9.438, 1.567, 7.52], [3.667, 6.087, 7.679], [10.252, 8.343, 5.899], [7.912, 2.169, 7.673], [0.241, 3.894, 8.801], [0.969, 8.053, 11.995], [6.714, 9.297, 14.338], [0.986, 3.529, 7.428], [6.335, 0.138, 7.434], [6.972, 5.683, 11.626], [3.96, 1.092, 11.082], [3.45, 8.221, 9.203], [4.907, 9.695, 5.542], [1.459, 2.436, 10.64], [9.073, 8.654, 8.399], [2.669, 4.16, 12.239], [2.235, 5.423, 13.116], [5.732, 2.946, 11.648], [1.396, 5.172, 10.395], [2.949, 0.882, 16.177], [5.319, 7.535, 16.388], [6.37, 7.007, 10.924], [6.208, 2.948, 13.208], [0.99, 6.544, 12.764], [10.316, 5.022, 9.854], [6.342, 1.71, 7.79], [2.511, 9.424, 8.613], [1.383, 8.343, 6.103], [0.297, 9.033, 13.059], [2.467, 2.821, 7.55], [5.47, 8.047, 7.483], [5.261, 2.635, 6.973], [7.708, 3.638, 13.101], [9.355, 0.16, 6.739], [1.267, 4.969, 6.754], [10.402, 2.577, 6.664], [9.43, 6.233, 9.139], [3.481, 10.419, 5.954], [10.253, 1.352, 8.914], [1.765, 10.342, 9.691], [5.494, 6.586, 9.622], [2.72, 5.62, 6.433], [7.472, 0.245, 14.204], [9.373, 4.521, 11.095], [5.838, 1.901, 9.302], [5.295, 7.745, 11.937], [2.338, 3.8, 10.668], [7.583, 8.795, 6.154], [6.082, 9.27, 6.619], [4.803, 2.275, 10.498], [3.924, 7.875, 12.807], [9.165, 7.736, 9.714], [2.229, 6.995, 5.669], [-0.074, 0.487, 11.361], [9.071, 9.065, 6.81], [2.196, 9.582, 5.384], [9.358, 1.225, 18.072], [1.453, 8.596, 7.709], [3.56, 4.339, 5.766], [7.729, 7.853, 10.502], [3.37, 10.364, 7.595], [0.002, 7.983, 10.684], [4.518, 7.212, 8.492], [3.714, 2.834, 6.453], [6.442, 1.367, 13.649], [3.498, 6.379, 13.416], [10.238, 0.117, 12.921], [8.235, 4.879, 12.223], [0.574, 0.932, 13.97], [0.769, 1.051, 10.125], [3.769, 3.54, 9.985], [3.457, 1.497, 5.523], [0.016, 10.268, 22.804], [3.52, 2.494, 23.012], [1.344, 4.7, 14.288], [1.687, 7.777, 17.32], [3.947, 1.099, 18.828], [7.019, 1.022, 24.393], [7.01, 3.9, 19.202], [7.015, 10.268, 22.806], [3.764, 3.936, 19.099], [0.14, 9.082, 19.269], [1.764, 3.954, 21.155], [5.267, 7.429, 24.824], [7.052, 5.32, 20.704], [3.518, 1.02, 24.392], [8.632, 2.64, 19.471], [6.95, 10.528, 20.749], [1.93, 7.923, 19.396], [1.767, 8.859, 23.289], [8.768, 3.612, 23.308], [8.766, 4.986, 24.778], [1.769, 2.172, 24.828], [7.744, 10.588, 17.519], [5.268, 8.859, 23.288], [0.062, 10.416, 20.749], [3.468, 10.558, 20.652], [5.3, 2.674, 19.466], [8.718, 7.914, 19.303], [3.47, 5.174, 20.654], [5.263, 7.802, 19.545], [7.017, 6.278, 24.403], [3.517, 6.279, 24.403], [5.309, 9.122, 21.146], [8.767, 7.428, 24.824], [5.266, 10.233, 24.756], [8.867, 1.121, 20.811], [1.765, 4.986, 24.777], [5.268, 3.611, 23.309], [5.282, 6.405, 20.987], [3.561, 9.126, 19.228], [5.226, 1.194, 20.964], [0.017, 6.278, 24.402], [2.589, 8.317, 11.912], [3.515, 5.019, 22.824], [0.018, 1.022, 24.392], [10.159, 3.85, 19.114], [5.286, 3.89, 21.171], [1.729, 4.959, 16.94], [0.016, 5.02, 22.822], [5.267, 4.987, 24.777], [7.018, 5.02, 22.822], [1.666, 1.018, 20.369], [0.018, 2.497, 23.013], [8.77, 10.231, 24.757], [1.766, 7.428, 24.822], [5.287, 2.529, 17.229], [3.518, 7.742, 23.007], [0.016, 7.742, 23.005], [8.768, 8.858, 23.289], [8.858, 6.374, 20.783], [8.71, 3.842, 21.207], [1.769, 3.611, 23.309], [8.768, 2.171, 24.83], [7.017, 7.742, 23.006], [7.019, 2.496, 23.014], [1.649, 6.384, 20.637], [5.588, 10.302, 16.577], [0.011, 5.107, 20.656], [5.27, 2.171, 24.831], [1.768, 10.233, 24.757], [8.677, 9.084, 21.058], [6.949, 1.325, 19.058], [3.513, 10.267, 22.804], [5.118, 3.577, 14.161], [4.53, 5.042, 16.481], [6.895, 9.297, 19.116], [8.648, 10.503, 13.125], [4.088, 8.889, 14.076], [10.16, 6.622, 15.753], [8.114, 0.638, 15.624], [0.738, 6.299, 17.22], [0.517, 9.914, 16.244], [3.18, 1.461, 13.527], [5.389, 8.889, 15.408], [1.837, 9.109, 21.185], [1.628, 2.63, 18.108], [8.739, 8.911, 17.444], [-0.232, 6.488, 18.683], [4.39, 1.045, 17.097], [3.644, 6.627, 19.1], [6.988, 6.74, 19.116], [8.97, 5.898, 13.308], [10.36, 5.83, 14.228]]}, "run_times": ["melt and quench of 2 cells with the learned potential PET-MAD, 64 runs (164 atoms): 2,034 to 4,594 s each on 4 vCPUs (AMD EPYC, Intel Xeon).", "r²SCAN relaxation, 128 runs (164 atoms): 271 to 3,019 s each on 16 vCPUs (AMD EPYC, Intel Xeon).", "HSE06 single point, 4 runs (164 atoms): 438 to 837 s each on 16 vCPUs (AMD EPYC, Intel Xeon)."]}